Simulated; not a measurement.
{"formula": "CeSn2S4", "space_group": "Cmcm", "property": "relaxed structure and formation energy", "method": {"name": "r²SCAN", "program": "dft", "known_error": "On compounds other than oxides and halides in our tests, it missed measured formation enthalpies by 0.06 eV per atom and volumes by 1.6% on average. Its competing phases and elements may have used any of our builds. Put on one zero, their energies agreed within 0.13 meV per atom in nine of ten, but about one magnetic run in fifty ended in another state."}, "notes": ["A learned potential took the relaxation's first steps, and DFT finished it. No distortion of lower symmetry was looked for, except any that an order of spins or orbitals brings, so the crystal may be unstable against one.", "The values with spin–orbit coupling rest on a further run, with no atom moved and the spins started along c. All the others leave it out.", "The hull is built from a list of measured and predicted phases of these elements, in the same method. Most of those were relaxed by a learned potential and then loosely by DFT, which in a few left the potential's cell as it was.", "The states at the Fermi level are averaged over about 0.1 eV.", "A label such as S1 counts that element's sites, in the structure's order.", "The formation energy is relative to fcc Ce, grey Sn and orthorhombic S₈.", "Our list of phases has no other structure of this formula, so none was compared.", "r²SCAN leaves the 4f electron of trivalent Ce at the Fermi level, which can make an insulator a metal. A partly filled 4f shell has several states in r²SCAN, and a calculation can end in one that is up to 0.1 eV per atom above the lowest.", "r²SCAN can give a metal moments that are too large, or that the real one lacks, and can choose the wrong order.", "The moment on Ce is the spin alone, without the orbital moment, which opposes the spin and is usually larger."], "caution": "Some of these results are doubtful; see the notes after them.", "values": {"formation_energy_eV_per_atom": -1.076, "energy_above_hull_meV_per_atom": 108, "cohesive_energy_eV_per_atom": 4.26, "band_gap_eV": 0.0, "states_at_fermi_level_per_eV_per_atom": 0.77, "unenhanced_sommerfeld_coefficient_mJ_per_K2_per_mol_of_atoms": 1.82, "density_g_per_cm3": 4.91, "volume_Å3_per_atom": 24.43, "magnetic_order": "antiferromagnetic", "kind_of_order_is_decided_in_this_method": false, "net_moment_μB_per_formula_unit": 0.0, "formation_energy_with_spin_orbit_eV_per_atom": -1.069, "band_gap_with_spin_orbit_eV": 0.0, "states_at_fermi_level_with_spin_orbit_per_eV_per_atom": 0.79, "dimensions_of_bonding": 3, "is_polar": false, "nearest_neighbours_Å": {"Sn–S": 2.75, "Ce–S": 2.8}, "neighbours": {"Ce": "8 S (2 at 2.80, 4 at 2.92 and 2 at 3.65 Å)", "Sn": "6 S (4 at 2.75 and 2 at 2.89 Å) [SnS₆ octahedron, angles 85 to 95°]", "S1": "4 Sn at 2.75 Å and 2 Ce at 3.65 Å", "S2": "2 Sn at 2.75 Å and 2 Ce at 2.80 Å", "S3": "3 Sn (1 at 2.75 and 2 at 2.89 Å) and 2 Ce at 2.92 Å"}, "shortest_distances_of_other_pairs_Å": {"Sn–Sn": 3.85, "Ce–Ce": 3.91}, "lowest_mixture_of_other_formulas": [{"formula": "SnS", "space_group": "Pnma", "share_of_atoms": 0.381, "formation_energy_eV_per_atom": -0.488, "structure_is_from": "the Materials Project"}, {"formula": "Ce3S5", "space_group": "Pnma", "share_of_atoms": 0.381, "formation_energy_eV_per_atom": -2.314, "structure_is_by_analogy": true}, {"formula": "Sn2S3", "space_group": "Pnma", "share_of_atoms": 0.238, "formation_energy_eV_per_atom": -0.491, "structure_is_from": "the Materials Project"}], "energy_above_that_mixture_meV_per_atom": 108}, "structure": {"cell": {"a": 3.915, "b": 13.175, "c": 13.264}, "sites": [["Ce", "4c", 0, 0.1159, 0.25], ["Sn", "8f", 0, 0.3695, 0.0655], ["S", "4a", 0, 0, 0], ["S", "4c", 0, 0.4643, 0.25], ["S", "8f", 0, 0.2809, 0.6222]], "relaxed_in": "r²SCAN", "before_relaxation": {"source": "a calculated one from the Alexandria database", "space_group": "Cmcm", "cell": {"a": 3.905, "b": 13.585, "c": 13.181}, "sites": [["Ce", "4c", 0, 0.1182, 0.25], ["Sn", "8f", 0, 0.3708, 0.0659], ["S", "4a", 0, 0, 0], ["S", "4c", 0, 0.477, 0.25], ["S", "8f", 0, 0.2869, 0.6251]]}}, "notes_on_the_results": {"notes": ["Through its 8 S, Ce shares faces with 2 Ce, edges with 10 Sn, and corners with 2 Ce and 4 Sn. Through its 6 S, Sn shares edges with 5 Ce and 5 Sn, and corners with 2 Ce and 3 Sn (Sn–S–Sn 126 to 180°).", "The magnetic order is undecided, since the lowest states are too close to rank with confidence."]}, "run_times": {"relaxation_and_ground_state": ["The learned potential PET-MAD, first guess at the structure, which DFT may not use (14 atoms): 9 s on 4 vCPUs (AMD EPYC).", "r²SCAN single point, 3 runs (14 atoms, spin-polarised): from 99 s (24 k-points) to 7.5 min (96 k-points, light settings) on 4 vCPUs (Intel Xeon), summing to 13 min.", "r²SCAN single point, 6 runs (28 atoms, 48 k-points, spin-polarised, light settings): 61 s to 4.2 min each on 16 vCPUs, summing to 13 min.", "r²SCAN relaxation, 3 runs (spin-polarised): from 75 s (14 atoms, 324 k-points, 2 steps) to 11 min (28 atoms, 160 k-points, 4 steps) on 16 vCPUs, summing to 17 min.", "r²SCAN single point (14 atoms, 96 k-points, light settings): 21 s on 4 vCPUs (Intel Xeon).", "r²SCAN single point, 6 runs (spin-polarised): from 33 s (28 atoms, 48 k-points, light settings) to 3.6 min (14 atoms, 264 k-points) on 16 vCPUs (Intel Xeon), summing to 9.8 min.", "r²SCAN relaxation, 3 runs (28 atoms, spin-polarised): from 4.4 min (60 k-points, 8 steps) to 5.1 min (160 k-points, 4 steps) on 16 vCPUs, summing to 14 min.", "r²SCAN single point with band energies (14 atoms, 264 k-points, bands at 370 k-points, spin-polarised): 2.8 min on 16 vCPUs (Intel Xeon).", "r²SCAN single point with density of states (14 atoms, 70 k-points, 560-point k-mesh for the density of states, spin-polarised): 69 s on 16 vCPUs (Intel Xeon).", "r²SCAN+SOC single point with density of states (14 atoms, 70 k-points, 560-point k-mesh for the density of states): 10 min on 16 vCPUs (Intel Xeon).", "Together these used 19 vCPU-hours."]}}